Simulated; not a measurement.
{"fragment": "Cl2", "formula": "Cl2", "face": "IrSi(011)", "about": "Part of a network of reactions for the thermal atomic layer deposition of IrSi on itself. The slab was cut from the crystal at rev-vdW-DF2's lattice (a = 5.556, b = 3.295, c = 6.265 Å), and is 7.4 Å thick, with its lowest 50% of atoms held and Si outermost. In rev-vdW-DF2 it had the lowest surface energy, by only 1 to 3%, of 38 endings of 9 low-index faces that aren't polar, each in its smallest cell, at chemical potentials midway between those of the film's equilibria with its two neighbouring solids. In rev-vdW-DF2's tests of this slab with Cl, CO and an adatom, a finer k-mesh than the energies' moved an energy of adsorption by up to 0.03 eV (1.6%), and more held layers by 0.07 eV (4.1%), where the percentages are of those energies' mean size.", "method": "Plane-wave PAW DFT. rev-vdW-DF2 made the structures and vibrations, from starts that learned potentials proposed, and r²SCAN+rVV10, optB88-vdW and RPBE are single points on those structures. optB88-vdW is close kin to rev-vdW-DF2, so their agreement shows little, and RPBE has no dispersion, so it binds large fragments too weakly. A star marks what is adsorbed. Each fragment is alone in its cell on a clean face, where a film that grows is crowded and rough. Energies are electronic, with no zero-point energy unless they say so. The slab is Ir48Si48, with its lowest 48 atoms held, in a cell of 1.57 nm² by 25 Å, with a dipole correction. Its k-mesh is 2×2 shifted for structures and 2×2 shifted for energies, which are extrapolated from a Gaussian smearing of 0.2 eV. Each energy had a search for lower electronic states. rev-vdW-DF2's also tested for a magnet, and the other methods have spin only where it found one. Free molecules and solids were relaxed in rev-vdW-DF2 too, in cells and meshes of their own, and each method has one cutoff for them and the slab. Atoms count as bonded within 1.22 times the sum of their covalent radii plus 0.1 Å, and hollows of different stacking aren't told apart. Wavenumbers are with the slab held still, so by the reduced mass the stretch of a bond to one of its atoms is too low, by up to about half where that atom is much the lighter.", "search": "The learned potential PET-MAD relaxed 40 starts, which were made by docking it at random sites. It then tried 16 changes to the lowest. Another learned potential relaxed 48 more starts. DFT relaxed 4 of the proposed structures.", "known_errors": ["Against 9 binding energies of H, O and small molecules on Ru, Rh and Ir, derived from measurements, the mean absolute error was 0.33 eV (29% of the mean size) in rev-vdW-DF2, 0.49 (43%) in r²SCAN+rVV10, 0.33 (29%) in optB88-vdW and 0.29 (25%) in RPBE. In rev-vdW-DF2, all of them were too strong. RPBE's error is mostly that of NH₃ and two alkanes, which it binds too weakly or not at all. In rev-vdW-DF2, 7 differences between them of over 0.2 eV (0.61 on average) were 25% off, and 100% had the right sign. So rev-vdW-DF2 missed our pass mark (0.2 eV and 25%, with differences under 50% off and 85% right in sign). Trends between faces are barely tested. No measured case had a halogen, a precursor or a large ligand, or was on Mo or a compound.", "A random 75 early fragments were searched again, about three times as hard and from another seed. In rev-vdW-DF2 that found a state over 0.1 eV lower (3% of a mean formation energy) in 6 of them, by at most 0.8 eV. The larger ones among them had had about 50 to 65 starts on PET-MAD, where later ones have 112."], "first_starts_that_became_something_else_on_PET-MAD": {"2 Cl*": 33}, "outcome": "No minimum was found in which it stays whole. In rev-vdW-DF2 the lowest of its starts relaxed to 2 Cl*.", "run_times": ["a search for a fragment's poses with the learned potential PET-MAD (98 atoms): 190 s on 16 vCPUs (AMD EPYC).", "relaxations with a learned potential, and not DFT (98 atoms): 14 s on one shared H100.", "rev-vdW-DF2 relaxation of a slab, 5 runs (96 to 98 atoms): 55 to 253 s each on 16 vCPUs (AMD EPYC).", "rev-vdW-DF2 single point on a slab, with a search for lower electronic states, 2 runs (96 atoms): 29 to 266 s each on 16 vCPUs (AMD EPYC).", "r²SCAN+rVV10 single point on a slab, with a search for lower electronic states (96 atoms): 116 s on 16 vCPUs (AMD EPYC).", "optB88-vdW single point on a slab, with a search for lower electronic states (96 atoms): 31 s on 16 vCPUs (AMD EPYC).", "RPBE single point on a slab, with a search for lower electronic states (96 atoms): 21 s on 16 vCPUs (AMD EPYC)."]}